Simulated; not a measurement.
{"formula": "Na4In3AlSe8", "space_group": "R-3m", "property": "electric field gradients and quadrupole couplings", "method": {"name": "r²SCAN", "program": "dft", "known_error": "In our tests on 74 crystals, 83 quadrupole couplings of various elements lay typically 10% from the measured ones, and within 25% four times in five, though small ones can be far off."}, "notes": ["The gradients are for atoms at rest. Vzz is the tensor's principal value of largest size. A coupling is the size of eQVzz/h, for the isotope's tabulated quadrupole moment Q (Stone, IAEA, INDC(NDS)-0833, 2021). A site's number counts its element's sites in the structure's order.", "Spin–orbit coupling is left out, which can move the gradients at and beside In. In our tests it moved some heavy elements' by next to nothing, and Bi's in Bi₂Se₃ by over half.", "The remaining notes are on the crystal's structure and ground state.", "The gap in r²SCAN is typically 20 to 30% too narrow, by our tests."], "values": {"sites": {"Na1": {"Vzz_1e21_V_per_m2": -0.125, "asymmetry": 0.0, "isotope": "23Na", "quadrupole_coupling_size_MHz": 0.314, "highest_NQR_line_MHz": 0.157}, "Na2": {"Vzz_1e21_V_per_m2": -0.28, "asymmetry": 0.08, "isotope": "23Na", "quadrupole_coupling_size_MHz": 0.713, "highest_NQR_line_MHz": 0.357}, "In": {"Vzz_1e21_V_per_m2": 1.2, "asymmetry": 0.29, "isotope": "115In", "quadrupole_coupling_size_MHz": 22.5, "highest_NQR_line_MHz": 3.72}, "Al": {"Vzz_1e21_V_per_m2": 0.121, "asymmetry": 0.0, "Vzz_axis": "along c", "isotope": "27Al", "quadrupole_coupling_size_MHz": 0.427, "highest_NQR_line_MHz": 0.128}, "Se1": {"Vzz_1e21_V_per_m2": -3.45, "asymmetry": 0.0}, "Se2": {"Vzz_1e21_V_per_m2": -5.3, "asymmetry": 0.59}}}, "structure": {"cell": {"a": 7.882, "c": 20.829}, "sites": [["Na", "3a", 0, 0, 0], ["Na", "9e", 0.5, 0, 0], ["In", "9d", 0.5, 0, 0.5], ["Al", "3b", 0, 0, 0.5], ["Se", "6c", 0, 0, 0.2406], ["Se", "18h", 0.159, 0.841, 0.5718]], "relaxed_in": "r²SCAN", "starting_structure": "a calculated one from the Alexandria database"}, "ground_state": {"method": "r²SCAN", "program": "dft", "energy_above_hull_meV_per_atom": 26, "magnetic_order": "none"}, "notes_on_the_results": {"notes": ["By Löwdin's projections, Al's p orbital along the axis of Vzz holds 0.58 electrons, and the two across it 0.56 each on average. These counts move charge from anions to cations, so they compare only between sites with like neighbours, and to about 0.03 electron. In our tests an imbalance of under 0.2 electron followed the gradient poorly."]}, "run_times": {"this_property": ["r²SCAN single point with electric field gradients (16 atoms, 5×5×5 k-mesh): 24 s on 4 vCPUs (Intel Xeon).", "r²SCAN single point (16 atoms, 5×5×5 k-mesh): 31 s on 4 vCPUs (Intel Xeon).", "Together these used 3.7 vCPU-minutes."]}}